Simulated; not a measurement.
{"material": "amorphous Si₅₅Y₂₅Al₂₀ oxide", "family": "silicate glasses and oxynitrides", "design": {"base": "Si", "second": "Al", "second_percent": 20, "third": "Y", "third_percent": 25, "fourth": null, "fourth_percent": 0, "nitrogen": 0}, "nominal_atomic_percent": {"Al": 7.21, "O": 63.96, "Si": 19.82, "Y": 9.01}, "method": "One cell of this glass, which learned potentials quenched from the melt and DFT then relaxed. One cell's values scatter about the glass's. Springs kept the hot anions from pairing. So fast a quench leaves more disorder than a real glass has, and the composition may really crystallise or unmix. VASP then calculated the cells in r²SCAN+rVV10 at one k-point, without spin. A cell counts as relaxed if no force is over 0.15 eV/Å. A learned potential proposes how the ions follow a strain or a field, and directions in which it slides are pinned. That can leave one cell's modulus a fifth too high. The moduli are Voigt's averages, an upper bound. Neighbours are counted within 1.32 times the cation's usual distance to its three nearest anions, and their means are over the cations. The mean bond length averages each kind of bond's median. The formation energy is from the elements' crystals and molecules, whose runs had their own cutoff and k-meshes, with no correction. The electrons' responses are plain r²SCAN's. The spectrum is of independent electrons on a finer mesh, with the empty bands raised by HSE06's shift. Tauc's line is fitted where α is 30,000 to 200,000 per cm, and no gap is given where it ends well below the cells' lowest transitions. The index is at 633 nm, from ε∞ in a finite field, with that spectrum's dispersion.", "check_against_measurements": {"summary": "Against measurements on dense films and bulk glasses of oxides and oxynitrides, this method's mean error, and its root-mean-square error in a change, were: density 1% low and 5% (45 cases); Young's modulus 18% low and 21% (29 cases); index 1% high and 3% (34 cases); dielectric constant κ 3% low and 37% (76 cases); Tauc gap 13% low and 23% (31 cases, and 1 with no value). Over amorphous materials of all sorts, they were 1% high and 2% for 50 bond lengths, and 1% high and 13% for 53 coordination numbers. No formation energy or thermal conductivity was compared.", "properties": {"density": {"bar": "met", "least_change_taken_as_resolved": "12%"}, "Young's modulus": {"bar": "missed, with an error in a change of 21% (23% among films), against a bar of 11% and 64% for predicting no change", "least_change_taken_as_resolved": "26%"}, "refractive index": {"bar": "missed, with an error in a change of 4.1% among films, against a bar of 3.5% and 19% for predicting no change", "least_change_taken_as_resolved": "7%"}, "dielectric constant κ": {"bar": "missed, with an error in a change of 37% (45% among films), against a bar of 15% and 90% for predicting no change", "least_change_taken_as_resolved": "45%"}, "Tauc gap": {"bar": "missed, with an error in a change of 23%, against a bar of 9% and 39% for predicting no change", "least_change_taken_as_resolved": "26%"}, "mean bond length": {"bar": "missed, with an error in a change of 2.7% among films, against a bar of 2% and 22% for predicting no change", "least_change_taken_as_resolved": "4%"}, "mean coordination number": {"bar": "missed, with an error in a change of 13% (15% among films), against a bar of 10% and 69% for predicting no change", "least_change_taken_as_resolved": "17%"}}}, "atoms_in_the_cell": {"Al": 7, "O": 62, "Si": 19, "Y": 9}, "density_g_per_cm3": 3.34, "youngs_modulus_gpa": 89.517, "mean_coordination": 4.8, "mean_bond_length_angstrom": 1.917, "formation_energy_ev_per_atom": -3.238, "bulk_modulus_gpa": 63.192, "shear_modulus_gpa": 35.413, "failures": [], "structure_from_the_learned_potential": {"cubic_cell_side_angstrom": 10.809, "positions_angstrom": {"Al": [[7.556, 10.324, 5.335], [9.183, 8.755, 3.227], [1.639, 8.55, 1.573], [6.103, 5.763, 8.569], [6.767, 1.377, 8.643], [9.326, 0.36, 9.581], [0.611, 6.765, 9.933]], "O": [[4.64, 0.108, 1.021], [8.505, 8.256, 9.001], [6.116, 8.789, 0.929], [7.616, 10.674, 9.265], [6.143, 1.875, 10.177], [6.951, 6.36, 9.928], [3.689, 5.415, 1.9], [9.909, 2.688, 5.792], [9.832, 7.015, 3.256], [5.145, 4.077, 0.516], [9.226, 4.708, 7.7], [10.308, 10.646, 8.221], [9.091, 9.53, 4.844], [2.72, 1.696, 10.63], [1.01, 2.478, 4.072], [4.289, 4.641, 6.273], [5.624, 4.02, 3.191], [7.654, 9.536, 6.936], [2.33, 7.777, 9.453], [6.934, 6.117, 7.111], [3.388, 9.845, 3.879], [3.598, 10.436, 8.859], [1.069, 5.085, 10.361], [5.803, 8.757, 8.79], [7.666, 1.284, 5.442], [5.452, 1.201, 7.537], [9.226, 1.919, 10.446], [8.219, 2.074, 7.88], [0.387, 7.53, 5.424], [6.089, 4.012, 8.793], [6.054, 10.32, 4.322], [7.719, 3.855, 0.062], [1.422, 3.641, 6.346], [0.588, 7.474, 0.689], [3.393, 7.963, 1.411], [2.233, 10.08, 0.542], [7.671, 1.823, 1.89], [2.596, 6.624, 6.966], [8.942, 6.258, 5.605], [8.87, 10.202, 2.105], [0.275, 7.24, 8.227], [8.375, 7.522, 0.881], [0.807, 2.503, 8.749], [4.416, 6.101, 8.645], [7.594, 3.836, 5.915], [0.074, 4.914, 4.424], [1.764, 7.101, 2.98], [9.668, 6.1, 10.084], [2.621, 1.303, 2.363], [4.404, 1.502, 4.669], [0.362, 9.472, 2.463], [4.119, 10.206, 6.254], [2.768, 1.511, 7.418], [1.542, 3.632, 1.791], [1.652, 9.113, 7.109], [9.702, 3.798, 1.426], [4.108, 7.057, 4.003], [10.431, 10.434, 10.78], [2.836, 4.115, 8.373], [6.193, 6.243, 1.833], [7.437, 8.332, 3.089], [0.047, 1.304, 1.944]], "Si": [[7.255, 9.229, 8.479], [6.964, 7.665, 1.714], [10.268, 6.441, 4.711], [5.284, 4.928, 1.965], [8.181, 5.261, 6.638], [3.583, 5.364, 7.485], [1.945, 2.907, 7.68], [8.577, 2.732, 0.972], [3.129, 0.611, 0.993], [6.267, 3.46, 10.278], [1.812, 7.735, 7.927], [8.363, 7.034, 10.146], [1.285, 2.206, 2.513], [8.406, 2.415, 6.301], [10.361, 10.608, 1.598], [4.454, 10.718, 4.693], [3.363, 6.868, 2.623], [0.361, 3.446, 5.151], [4.049, 0.413, 7.528]], "Y": [[5.454, 3.256, 5.144], [10.002, 8.861, 6.915], [4.319, 8.904, 10.385], [1.474, 0.205, 9.259], [2.566, 8.22, 5.036], [0.131, 5.532, 1.804], [6.603, 10.706, 2.076], [9.936, 3.915, 9.506], [2.815, 3.906, 0.006]]}}, "structure_relaxed_by_dft": {"cubic_cell_side_angstrom": 10.773, "positions_angstrom": {"Al": [[7.527, 10.291, 5.296], [9.18, 8.745, 3.196], [1.636, 8.518, 1.587], [6.068, 5.766, 8.553], [6.739, 1.364, 8.606], [9.285, 0.366, 9.536], [0.61, 6.739, 9.898]], "O": [[4.623, 0.096, 0.988], [8.479, 8.215, 8.965], [6.106, 8.748, 0.918], [7.58, 10.624, 9.227], [6.122, 1.863, 10.14], [6.922, 6.334, 9.918], [3.686, 5.387, 1.923], [9.877, 2.667, 5.765], [9.806, 6.998, 3.243], [5.129, 4.056, 0.524], [9.209, 4.709, 7.679], [10.253, 10.609, 8.169], [9.075, 9.527, 4.811], [2.701, 1.687, 10.569], [1.015, 2.46, 4.06], [4.283, 4.632, 6.267], [5.63, 3.977, 3.189], [7.619, 9.497, 6.892], [2.314, 7.756, 9.435], [6.907, 6.131, 7.105], [3.358, 9.822, 3.822], [3.595, 10.378, 8.823], [1.077, 5.059, 10.302], [5.778, 8.687, 8.736], [7.616, 1.289, 5.436], [5.434, 1.181, 7.492], [9.183, 1.901, 10.432], [8.195, 2.073, 7.867], [0.41, 7.525, 5.404], [6.056, 4.01, 8.755], [6.026, 10.295, 4.285], [7.694, 3.849, 0.059], [1.423, 3.636, 6.327], [0.59, 7.449, 0.689], [3.392, 7.924, 1.412], [2.209, 10.037, 0.554], [7.618, 1.84, 1.908], [2.577, 6.595, 6.957], [8.92, 6.278, 5.606], [8.822, 10.185, 2.063], [0.263, 7.225, 8.198], [8.368, 7.501, 0.893], [0.783, 2.458, 8.704], [4.376, 6.076, 8.658], [7.575, 3.848, 5.903], [0.072, 4.904, 4.416], [1.764, 7.083, 2.981], [9.642, 6.065, 10.063], [2.633, 1.312, 2.346], [4.359, 1.506, 4.66], [0.324, 9.425, 2.463], [4.095, 10.143, 6.204], [2.756, 1.485, 7.372], [1.535, 3.632, 1.781], [1.652, 9.113, 7.113], [9.666, 3.788, 1.45], [4.108, 7.043, 4.022], [10.397, 10.388, 10.717], [2.828, 4.075, 8.353], [6.193, 6.21, 1.849], [7.429, 8.307, 3.099], [0.06, 1.295, 1.925]], "Si": [[7.226, 9.179, 8.435], [6.954, 7.637, 1.726], [10.244, 6.434, 4.699], [5.279, 4.898, 1.974], [8.153, 5.272, 6.63], [3.562, 5.339, 7.48], [1.933, 2.876, 7.653], [8.542, 2.731, 0.987], [3.113, 0.606, 0.972], [6.245, 3.45, 10.237], [1.8, 7.718, 7.907], [8.341, 7.004, 10.122], [1.289, 2.205, 2.5], [8.376, 2.421, 6.284], [10.321, 10.572, 1.57], [4.429, 10.687, 4.647], [3.364, 6.843, 2.639], [0.363, 3.436, 5.131], [4.031, 0.388, 7.485]], "Y": [[5.439, 3.236, 5.145], [9.959, 8.841, 6.865], [4.309, 8.852, 10.349], [1.461, 0.162, 9.197], [2.581, 8.224, 5.043], [0.126, 5.525, 1.797], [6.571, 10.69, 2.034], [9.918, 3.89, 9.477], [2.815, 3.891, 0.008]]}}, "run_times": ["melt and quench on the learned potential PET-MAD-S 1.6 (with VASP's single points, to correct its pressure), 6 runs (97 to 100 atoms): 6,704 to 7,029 s each on 4 vCPUs (AMD EPYC).", "r²SCAN+rVV10 relaxation in VASP, 6 runs (97 to 100 atoms): 423 to 1,249 s each on 16 vCPUs (AMD EPYC, Intel Xeon).", "r²SCAN response to a field in VASP, 4 runs (97 to 100 atoms): 730 to 1,519 s each on 16 vCPUs (AMD EPYC, Intel Xeon).", "r²SCAN+rVV10 force constants in VASP, 4 runs (97 to 100 atoms): 432 to 1,455 s each on 16 vCPUs (AMD EPYC, Intel Xeon).", "r²SCAN+rVV10 elastic constants in VASP, 6 runs (97 to 100 atoms): 582 to 1,254 s each on 16 vCPUs (AMD EPYC, Intel Xeon).", "HSE06 levels in VASP, 4 runs (97 to 100 atoms): 132 to 312 s each on 16 vCPUs (AMD EPYC, Intel Xeon).", "r²SCAN optical spectrum in VASP, 4 runs (97 to 100 atoms): 615 to 938 s each on 16 vCPUs (AMD EPYC).", "r²SCAN response to a field in VASP (again, by damped steps, as the Born charges had missed their sum rule) (100 atoms): 2,993 s on 16 vCPUs (AMD EPYC)."]}